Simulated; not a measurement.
{"formula": "RuHBrCl6", "space_group": "C2", "property": "band gap", "method": {"name": "HSE06, without phonons or spin–orbit coupling", "program": "dft", "known_error": "In our one test on a magnet of a 4d or 5d metal HSE06's gap was about 2 eV wider than the measured one, and in 44 magnetic insulators of 3d metals it missed by 0.7 eV on average."}, "notes": ["Whether the gap is direct is judged in the zone of the magnetic cell, which is twice as large as the crystal's primitive cell and folds its bands.", "The remaining notes are on the crystal's structure and ground state.", "r²SCAN+rVV10 can choose the wrong magnetic order, or give one to a crystal that really has none."], "caution": "The crystal's structure or ground state is in some doubt; see the notes after the results.", "structure": {"cell": {"a": 6.05, "b": 10.534, "c": 7.187, "beta": 91.69}, "sites": [["Ru", "2a", 0, 0, 0], ["H", "2a", 0, 0.4937, 0], ["Br", "2b", 0, 0.8404, 0.5], ["Cl", "4c", 0.1313, 0.1452, 0.8012], ["Cl", "4c", 0.1403, 0.8322, 0.8146], ["Cl", "4c", 0.16, 0.4923, 0.8322]], "relaxed_in": "r²SCAN+rVV10", "starting_structure": "a calculated one from the Alexandria database"}, "values": {"band_gap_eV": 1.6, "gap_type": "indirect, but nearly direct", "least_direct_gap_eV": 1.62}, "ground_state": {"method": "r²SCAN+rVV10", "program": "dft", "energy_above_hull_meV_per_atom": 43, "band_gap_eV": 0.4, "magnetic_order": "antiferromagnetic"}, "notes_on_the_results": {"notes": ["The remaining notes are on the crystal's structure and ground state.", "In its magnetic order, a distortion strains the crystal by up to 0.3% and shifts atoms by up to 0.08 Å, which is averaged out in the structure that is given.", "The ground state leaves out spin–orbit coupling, which is strong on Ru, and can change or remove the moments, and with them the order and any gap."]}, "run_times": {"this_property": ["HSE06 single point with band energies (18 atoms, 18 k-points, bands at 9 k-points, spin-polarised): 2.0 min on 16 vCPUs (Intel Xeon)."]}}